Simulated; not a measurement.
{"formula": "CaYPt4Si4", "space_group": "P4mm", "property": "surface energy and work function", "of": {"face": "(0 0 1)", "terminations": ["half a plane of Ca, with Pt at 1.23 Å beneath it as cut", "half a plane of Ca, with Si at 1.19 Å beneath it as cut"]}, "method": {"name": "r²SCAN on a slab", "program": "dft", "known_error": "In our r²SCAN tests, work functions were 0.2 eV too low on average and up to 0.7 (37 faces of 16 crystals), and five elements' mean surface energies within 21% of measurement; compounds' are untested."}, "notes": ["The surface stress is rough: in our test on one face of a metal, it went from 0.8 to 1.9 N/m with the mesh and the thickness.", "The cut leaves half of one plane on each side, and a face that ends in a whole plane can have very different values.", "The cut breaks 22.9 Ca–Pt (3.20 to 3.27 Å), 22.9 Ca–Si (3.19 to 3.22 Å) and 5.7 Pt–Si (2.42 Å) bonds per nm², for the two new faces together.", "The slab's two sides differ, so its energy and stress are their means, and any pair of numbers is in the order of the terminations.", "The slab is bare and stoichiometric. A learned potential (PET-OMat) chose its cut and starting positions, from which r²SCAN relaxed it, with its middle held. A reconstruction may have been missed, and no other thickness was tried.", "The values leave out spin–orbit coupling."], "values": {"mean_surface_energy_J_per_m2": 1.43, "work_function_eV": [2.41, 2.16], "mean_tensile_surface_stress_averaged_over_directions_N_per_m": 0.0, "outer_atoms_move_out_from_slab_middle_A": [{"Ca": -0.23}, {"Ca": -0.29}]}, "structure": {"cell": {"a": 4.181, "c": 9.881}, "sites": [["Ca", "1a", 0, 0, 0], ["Y", "1b", 0.5, 0.5, 0.4903], ["Pt", "1a", 0, 0, 0.3749], ["Pt", "1b", 0.5, 0.5, 0.1241], ["Pt", "2c", 0.5, 0, 0.7456], ["Si", "1a", 0, 0, 0.6157], ["Si", "1b", 0.5, 0.5, 0.8793], ["Si", "2c", 0.5, 0, 0.2481]], "relaxed_in": "r²SCAN", "starting_structure": "a calculated one, made by putting other elements into a structure from the Materials Project or the Crystallography Open Database and relaxing it with the learned potential PET-OMat", "slab": {"atoms": 40, "thickness_A": 19.8, "surface_cell": {"a": 5.91, "b": 5.91, "gamma": 90.0}}}, "ground_state": {"method": "r²SCAN", "program": "dft", "energy_above_hull_meV_per_atom": 0, "magnetic_order": "none"}, "notes_on_the_results": {"notes": ["Another cut of this face gives 1.38 J/m², as the mean of its two sides."]}, "run_times": {"this_property": ["The learned potential PET-OMat, first guess at the structure, which DFT may not use (10 atoms): 10 s on 4 vCPUs (AMD EPYC).", "The learned potential PET-OMat, screening and relaxations of candidate slabs, 4 runs (at most 112 atoms): from 42 s (1 face) to 4.8 min (13 faces) on 16 vCPUs, summing to 7.3 min.", "r²SCAN relaxation in a fixed cell (30 atoms, 36 k-points, cell with vacuum, 6 steps): 6 s on one H100 GPU.", "r²SCAN relaxation in a fixed cell (20 atoms, 81 k-points, cell with vacuum, 4 steps): 34 s on 16 vCPUs (AMD EPYC).", "r²SCAN single point, 3 runs: from 16 s (10 atoms, 1,248 k-points) to 54 s (30 atoms, 78 k-points, cell with vacuum) on 16 vCPUs (AMD EPYC), summing to 92 s.", "r²SCAN single point, 2 runs: 37 s (10 atoms, 1,183 k-points) and 51 s (20 atoms, 169 k-points, cell with vacuum) on 4 vCPUs (Intel Xeon).", "r²SCAN relaxation in a fixed cell, 3 runs (cell with vacuum): from 62 s (40 atoms, 49 k-points, 4 steps) to 94 s (30 atoms, 36 k-points, 6 steps) on 16 vCPUs (Intel Xeon), summing to 4.0 min.", "r²SCAN single point, 4 runs: from 38 s (20 atoms, 700 k-points) to 81 s (30 atoms, 78 k-points, cell with vacuum) on 16 vCPUs (Intel Xeon), summing to 4.5 min.", "Together these used 4.9 vCPU-hours and 6 s of an H100.", "These runs were for 5 cuts of its faces together."]}}